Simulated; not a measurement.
{"formula": "FeP4", "space_group": "P2_1/c", "property": "the gap and the moments in a hybrid functional", "method": {"name": "a hybrid functional, starting from the crystal as relaxed in r²SCAN", "program": "dft", "settings": {"hybrid": "r2SCAN0"}, "run_in": "r²SCAN0", "as_run": ["The DFT code calculated the crystal as relaxed in r²SCAN, with no atom moved, in r²SCAN0, which has 25% exact exchange at every range, with the rest of exchange and correlation from r²SCAN."], "in_general": "Bands and any moments are made self-consistent in the hybrid from the ground state's magnetic order, with atoms held and without spin–orbit coupling. The less a crystal screens, the more exact exchange it needs. In our tests against 125 nonmagnetic solids' measured gaps, HSE06 was mostly nearer where PBE0 gave under 5 eV, which averaged 0.5 too wide. PBE0 was nearer above. Beyond 6.5 eV both fell short. The DFT code gives the levels and the moments, and our own scripts find the band edges among them.", "caveats": ["If this gap lies between the filled and the empty d levels of Fe, a hybrid may overstate it, since in pyrite HSE06 sets such levels over 1 eV farther apart than GW does (Zhang and Jiang, 2021, Front. Chem. 9, 747972)."]}, "notes": ["The DFT code calculated the crystal as relaxed in r²SCAN, with no atom moved, in r²SCAN0, which has 25% exact exchange at every range, with the rest of exchange and correlation from r²SCAN."], "structure": {"cell": {"a": 4.615, "b": 13.641, "c": 6.997, "beta": 101.57}, "sites": [["Fe", "2a", 0, 0, 0], ["Fe", "4e", 0.1426, 0.1695, 0.3812], ["P", "4e", 0.0725, 0.7249, 0.8644], ["P", "4e", 0.1961, 0.5535, 0.2506], ["P", "4e", 0.2636, 0.6129, 0.6953], ["P", "4e", 0.3455, 0.1072, 0.1465], ["P", "4e", 0.3686, 0.056, 0.5706], ["P", "4e", 0.4927, 0.2195, 0.9686]], "relaxed_in": "r²SCAN", "starting_structure": "a calculated one from the Materials Project"}, "values": {"band_gap_by_r²SCAN0_in_eV": 2.92}, "notes_on_the_results": {"notes": ["Band gap (r²SCAN0): 2.92 eV, indirect, from the zone-boundary point k = (0.5, 0, 0) to a point near k = (0.22, 0, −0.32). The least direct gap is 2.96 eV, at the zone-boundary point k = (0.5, 0, 0). If this gap lies between the filled and the empty d levels of Fe, a hybrid may overstate it, since in pyrite HSE06 sets such levels over 1 eV farther apart than GW does (Zhang and Jiang, 2021, Front. Chem. 9, 747972). r²SCAN's own gap is 1.23 eV, from a point near k = (0.18, 0, −0.43) to a point near k = (0.22, 0, −0.28), and its least direct gap is 1.26 eV. Here k is in the reciprocal axes of the conventional cell."]}, "run_times": {"this_calculation": ["r²SCAN0 single point with band energies (30 atoms, 36 k-points, bands at 9 k-points): 46 s on 32 vCPUs (AMD EPYC)."]}}